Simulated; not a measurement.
{"formula": "Ge4Se9", "space_group": "Pca2_1", "property": "effective masses", "method": {"name": "r²SCAN+rVV10 without spin–orbit coupling or phonons, as the bare bands' conductivity masses, averaged over each edge's carriers at 300 K", "program": "The DFT code and BoltzTraP2 26.3.1", "known_error": "In our tests against HSE06 with spin–orbit coupling, r²SCAN's mean masses were 8% off for the electrons of 12 semiconductors and 13% off for the holes of nine, which were mostly too light."}, "notes": ["The layers lie in the ab plane.", "A carrier's mass is the harmonic mean over directions.", "The distance to the next band is the least at one k-point, among the states within 0.1 eV of the edge.", "The remaining notes are on the crystal's structure and ground state.", "The gap in r²SCAN+rVV10 is typically 20 to 30% too narrow, by our tests."], "values": {"electron_mass_mₑ": 0.87, "electron_masses_by_direction_mₑ": {"along a": 0.46, "along c": 1.4, "along b": 1.8}, "electron_mass_within_layers_mₑ": 0.73, "electron_density_of_states_mass_mₑ": 1.1, "effective_density_of_conduction_states_at_300_K_per_cm3": 2.7e+19, "conduction_bottom_at": "Γ", "distance_to_the_next_conduction_band_eV": 0.03, "hole_mass_mₑ": 1.7, "hole_masses_by_direction_mₑ": {"along b": 0.71, "along a": 3.1, "along c": 14}, "hole_mass_within_layers_mₑ": 1.2, "hole_density_of_states_mass_mₑ": 2.5, "effective_density_of_valence_states_at_300_K_per_cm3": 9.8e+19, "valence_top_at": "Γ", "distance_to_the_next_valence_band_eV": 0.0}, "structure": {"cell": {"a": 17.842, "b": 7.03, "c": 12.094}, "sites": [["Ge", "4a", 0.0418, 0.1752, 0], ["Ge", "4a", 0.145, 0.6793, 0.498], ["Ge", "4a", 0.1691, 0.8101, 0.9217], ["Ge", "4a", 0.2261, 0.308, 0.934], ["Se", "4a", 0.0082, 0.329, 0.8312], ["Se", "4a", 0.0436, 0.8386, 0.9793], ["Se", "4a", 0.0525, 0.7569, 0.6317], ["Se", "4a", 0.1093, 0.8286, 0.3295], ["Se", "4a", 0.149, 0.2954, 0.0922], ["Se", "4a", 0.1466, 0.341, 0.4809], ["Se", "4a", 0.1774, 0.5366, 0.8083], ["Se", "4a", 0.2157, 0.0538, 0.8058], ["Se", "4a", 0.2432, 0.7878, 0.0811]], "relaxed_in": "r²SCAN+rVV10", "starting_structure": "a measured one from the Crystallography Open Database"}, "ground_state": {"method": "r²SCAN+rVV10", "program": "dft", "energy_above_hull_meV_per_atom": 6, "magnetic_order": "none"}, "run_times": {"this_property": ["r²SCAN+rVV10 single point with band energies, 6 runs (52 atoms, 8 k-points): from 63 s (bands at 12 k-points) to 18 min (bands at 320 k-points) on 16 vCPUs (AMD EPYC), summing to 58 min.", "BoltzTraP2, band interpolation and Boltzmann transport (52 atoms, 18 bands, 393 irreducible k-points): 5 s on 4 vCPUs (AMD EPYC).", "Together these used 16 vCPU-hours."]}}